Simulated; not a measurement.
{"formula": "ZrVP", "space_group": "Pnma", "property": "Bader charges", "method": {"name": "r²SCAN, with Bader's analysis of the density", "program": "our DFT code", "known_error": "In our tests on over 100 crystals, our DFT code's and VASP's mean charges of an element differed by 0.01 e in the median, and by about 0.3 e at most, in perchlorates, where our DFT code's match a calculation with all the electrons."}, "notes": ["A Bader charge is not an oxidation state: in a salt it's usually smaller, and in an alloy it also counts how the atoms share the space.", "Our own script averages the atoms' charges, and gives any maximum of the density on a bond between two like atoms of a non-metal or metalloid to those atoms.", "Electrons between the atoms, as in an electride, count as an atom's unless the density has a maximum there."], "values": {"mean_charges_e": {"Zr": 1.36, "V": 0.56, "P": -1.92}, "mean_basin_volumes_Å3": {"Zr": 14.1, "V": 12.2, "P": 19.6}}, "structure": {"cell": {"a": 6.611, "b": 3.51, "c": 7.901}, "sites": [["Zr", "4c", 0.0407, 0.25, 0.1691], ["V", "4c", 0.1282, 0.25, 0.557], ["P", "4c", 0.2612, 0.25, 0.8633]], "relaxed_in": "r²SCAN", "starting_structure": "a calculated one from the Materials Project"}, "ground_state": {"method": "r²SCAN", "program": "our DFT code", "energy_above_hull_meV_per_atom": 0, "magnetic_order": "none"}, "run_times": {"this_property": ["Our DFT code, r²SCAN single point with Bader charges (12 atoms, 480 k-points): 26 s on 4 vCPUs (AMD EPYC)."]}}